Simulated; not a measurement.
{"formula": "Li3NbSe4", "space_group": "Pmn2_1", "property": "electric field gradients and quadrupole couplings", "method": {"name": "r²SCAN+rVV10", "program": "dft", "known_error": "In our tests on 74 crystals, 83 quadrupole couplings of various elements lay typically 10% from the measured ones, and within 25% four times in five, though small ones can be far off."}, "notes": ["The gradients are for atoms at rest. Vzz is the tensor's principal value of largest size. A coupling is the size of eQVzz/h, for the isotope's tabulated quadrupole moment Q (Stone, IAEA, INDC(NDS)-0833, 2021). A site's number counts its element's sites in the structure's order.", "The remaining notes are on the crystal's structure and ground state.", "The gap in r²SCAN+rVV10 is typically 20 to 30% too narrow, by our tests."], "caution": "Some of these results are doubtful; see the notes after them.", "values": {"sites": {"Li1": {"Vzz_1e21_V_per_m2": 0.026, "asymmetry": 0.73, "isotope": "7Li", "quadrupole_coupling_size_MHz": 0.025, "highest_NQR_line_MHz": 0.014}, "Li2": {"Vzz_1e21_V_per_m2": -0.02, "asymmetry": 0.83, "isotope": "7Li", "quadrupole_coupling_size_MHz": 0.019, "highest_NQR_line_MHz": 0.011}, "Nb": {"Vzz_1e21_V_per_m2": 1.05, "asymmetry": 0.6, "Vzz_axis": "at 25° to its shortest bond (to Se)", "isotope": "93Nb", "quadrupole_coupling_size_MHz": 8.13, "highest_NQR_line_MHz": 1.31}, "Se1": {"Vzz_1e21_V_per_m2": 3.19, "asymmetry": 0.47}, "Se2": {"Vzz_1e21_V_per_m2": 3.83, "asymmetry": 0.37}, "Se3": {"Vzz_1e21_V_per_m2": 3.34, "asymmetry": 0.04}}}, "structure": {"cell": {"a": 8.271, "b": 7.178, "c": 6.683}, "sites": [["Li", "2a", 0, 0.1556, 0], ["Li", "4b", 0.2461, 0.3272, 0.4938], ["Nb", "2a", 0, 0.8259, 0.4949], ["Se", "2a", 0, 0.1423, 0.6123], ["Se", "2a", 0, 0.8231, 0.1362], ["Se", "4b", 0.24, 0.6687, 0.6094]], "relaxed_in": "r²SCAN+rVV10", "starting_structure": "a calculated one from the Alexandria database"}, "ground_state": {"method": "r²SCAN+rVV10", "program": "dft", "energy_above_hull_meV_per_atom": 59, "magnetic_order": "none"}, "notes_on_the_results": {"notes": ["By Löwdin's projections, Nb's d orbitals hold 3.81 electrons, and dxy + dx²−y² − (dxz + dyz)/2 − dz² is +0.01, with z along the axis of Vzz. These counts move charge from anions to cations, so they compare only between sites with like neighbours, and to about 0.03 electron. A positive imbalance makes Vzz more positive, but uneven p orbitals, which aren't counted, often outweigh it.", "Where the asymmetry is near 1, Vzz's sign and axis say little."]}, "run_times": {"this_property": ["r²SCAN+rVV10 single point with electric field gradients (16 atoms, 96 k-points): 62 s on 4 vCPUs (Intel Xeon).", "r²SCAN+rVV10 single point (16 atoms, 96 k-points): 88 s on 4 vCPUs (Intel Xeon).", "Together these used 10 vCPU-minutes."]}}